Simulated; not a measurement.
{"formula": "Zn3I2Cl4", "space_group": "P-4m2", "property": "refractive index and optical absorption", "method": {"name": "r²SCAN+rVV10 by independent particles, moved to HSE06's gap, without excitons, local fields, phonons or spin–orbit coupling", "program": "dft", "known_error": "In our tests on 54 crystals with direct gaps over 1.2 eV, it missed the refractive index measured below the gap by 3% on average, while Abbe numbers were about a quarter too high, and absorption near the edge was often only half the measured."}, "notes": ["Local fields would lower the index and the absorption most for light polarised perpendicular to its layers. In our tests on four layered semiconductors, that index less the one within the layers was 0.2 to 0.6 too high, so a large birefringence may be half the real one, and a small one many times too small or of the wrong sign. If p, d or f levels of I form a band edge, spin–orbit coupling mixes them, which can brighten a weak or forbidden transition, though not one that parity forbids, and can shrink the spread between polarisations.", "The onsets share the error of HSE06's gap. In our tests on 31 oxides and halides of Zn, Cd, Ga, In, Ge, Sn or Sb, HSE06's gap was nearly always narrower than the measured one, by 0.55 eV on average.", "The remaining notes are on the crystal's structure and ground state.", "The gap of a halide in r²SCAN+rVV10 is typically 25 to 35% too narrow, by our tests.", "With spin–orbit coupling a gap in r²SCAN+rVV10 is usually too narrow, so it needn't be nearer the real one than the gap without."], "caution": "Some of these results are doubtful; see the notes after them.", "values": {"refractive_index_at_long_wavelengths": 1.92, "electronic_permittivity": 3.7, "refractive_index_at_589_nm": 1.97, "refractive_index_at_589_nm_by_polarisation": {"across c": 1.97, "along c": 1.98}, "birefringence_at_long_wavelengths": 0.004, "birefringence_at_589_nm": 0.003, "abbe_number": 26, "onset_of_direct_absorption_at_1_per_μm_eV": 3.79, "onset_above_band_gap_eV": 1.01, "onset_of_direct_absorption_at_10_per_μm_eV": 5.09, "direct_absorption_at_589_nm_per_μm": 0, "efficiency_of_an_ideal_solar_cell_0.5_μm_thick_by_direct_absorption_percent": 1.7}, "structure": {"cell": {"a": 3.884, "c": 16.39}, "sites": [["Zn", "1a", 0, 0, 0], ["Zn", "2f", 0.5, 0.5, 0.3512], ["I", "2g", 0, 0.5, 0.1039], ["Cl", "2g", 0, 0.5, 0.4265], ["Cl", "2g", 0, 0.5, 0.7241]], "relaxed_in": "r²SCAN+rVV10", "starting_structure": "a calculated one from the Alexandria database"}, "ground_state": {"method": "r²SCAN+rVV10", "program": "dft", "energy_above_hull_meV_per_atom": 36, "magnetic_order": "none"}, "notes_on_the_results": {"notes": ["Every transition is moved up by 0.72 eV, which makes the least direct gap 2.98 eV, as in HSE06. The band gap in HSE06 is 2.78 eV, and without phonons nothing is absorbed between the two.", "The transition across r²SCAN+rVV10's least direct gap, at Γ, is weak: its Kane energy 2|p|²/m is 0.62 eV, as a mean over polarisations (0.92 across c and 0.00 along c). That is summed over the 2 transitions within about 0.03 eV of the lowest. The first transition at that point whose mean Kane energy is 1 eV or more lies 1.25 eV higher.", "Direct absorption that is under 1 per μm, but can still matter in a thick piece, begins at the least direct gap of 2.98 eV.", "Some polarisation reaches 1 per μm at 3.72 eV, and at 4.21 eV all of them do, a spread of 0.49 eV. By axis, it is first reached at 3.72 eV across c and 4.21 eV along c. In between, the strongest absorption falls back to 1.1 per μm, at 4.11 eV.", "Up to 10 eV, the mean ε₂, smoothed by 0.1 eV, has peaks of 4.2 at 6.3 eV and 6.6 at 7.6 eV.", "Sunlight (AM1.5G) offers 3.2 mA/cm² above the band gap of 2.78 eV, of which a film 500 nm thick on a mirror, with no reflection at its front, absorbs 0.8 by direct transitions. With only the radiative loss of a perfect absorber with that gap, a film's efficiency would be 1.7%.", "Spin–orbit coupling, which is left out, narrows the least direct gap by 0.36 eV, and may move the onsets by as much. The Abbe number would be lower, with the edge so near to blue light. A solar cell's efficiency could be far from this one.", "The remaining notes are on the crystal's structure and ground state.", "The crystal's relaxation moved far from the starting structure.", "The crystal's relaxation began in space group P1 with 9 atoms in the primitive cell, and ended within 0.03 Å of the higher symmetry of space group P-4m2."]}, "run_times": {"this_property": ["HSE06 single point with band energies (9 atoms, 36 k-points, bands at 5 k-points): 33 s on 16 vCPUs (Intel Xeon).", "r²SCAN+rVV10 single point with independent-particle optics, 2 runs (9 atoms, 64 k-points): 69 s (1 k-point for the optics, 17 empty bands) and 10 min (45 empty bands, k·p interpolation between the k-points) on 4 vCPUs (Intel Xeon).", "Together these used 55 vCPU-minutes."]}}